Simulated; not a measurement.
{"formula": "SrLaNi2Sn4", "space_group": "Amm2", "property": "optical response and colour of a metal", "method": {"name": "r²SCAN", "program": "dft", "known_error": "In our tests on 21 metals, its reflectance near 633 nm missed the measured one by 4 percentage points in the median, but by 19 to 28 in copper, TiN and AuAl₂, and in an earlier test by 38 in VN."}, "notes": ["The spectrum is that of independent particles, without local fields or spin–orbit coupling. The free electrons' damping isn't calculated, but taken as 0.1 eV. The transitions between bands are smeared by 0.1 eV, and their lifetimes, which would smooth peaks and dips, are left out.", "A reflectance is a flat surface's at normal incidence, and the colour is that of its mirror reflection in daylight. They and ε are means over polarisations. The film is free-standing and has that mean ε, and the sunlight is AM1.5G. The sphere is far smaller than the wavelength, and a value for a range is a mean over photon energy. The dip is the lowest clear local minimum from 390 to 750 nm, and its place is only rough.", "r²SCAN misplaces the f levels of La, so the transitions from or to them are unreliable.", "The lowest plasmon is taken as the first energy at which ε₁ rises through zero with an ε₂ under 2, or under 5 if that zero is sharp. The strongest peak of energy loss can lie far higher. Over 8 eV ε₁ often grazes zero, so the plasmon can be many eV wide, and another zero could have counted. Its energy hasn't been tested against measurement."], "structure": {"cell": {"a": 4.537, "b": 4.553, "c": 18.528}, "sites": [["Sr", "2a", 0, 0, 0], ["La", "2b", 0.5, 0, 0.2209], ["Ni", "2a", 0, 0, 0.7889], ["Ni", "2b", 0.5, 0, 0.4253], ["Sn", "2a", 0, 0, 0.3589], ["Sn", "2a", 0, 0, 0.6553], ["Sn", "2b", 0.5, 0, 0.5616], ["Sn", "2b", 0.5, 0, 0.8578]], "relaxed_in": "r²SCAN", "starting_structure": "a calculated one from the Open Quantum Materials Database"}, "values": {"unscreened_plasma_energy_of_free_electrons_eV": 4.08, "least_unscreened_plasma_energy_over_polarisations_eV": 3.18, "polarisation_of_plasmon_and_onset": "along a", "lowest_plasmon_eV": 13.27, "interband_onset_eV": null, "reflectance_percent": {"450 nm": 44, "550 nm": 44, "633 nm": 46, "650 nm": 46}, "permittivity_at_633_nm": {"ε1": 2.2, "ε2": 15}, "dip_in_reflectance": {"wavelength_nm": 500, "reflectance_percent": 42}, "interband_ε2": {"0.5 eV": 42, "0.75 eV": 31, "1 eV": 18, "1.25 eV": 16, "1.5 eV": 15, "2 eV": 15, "3 eV": 14, "5 eV": 8.2}, "colour_CIELAB": {"L*": 72, "a*": 3, "b*": 1, "C*": 3}, "sunlight_absorbed_by_an_opaque_piece_percent": 48, "daylight_through_a_10_nm_film_percent": 32, "width_of_hyperbolic_range_eV": 0.0, "absorption_of_a_small_sphere_in_water_um2_per_um3": {"400 to 700 nm": 16, "700 to 1350 nm": 8.2}, "mean_interband_ε2_from_800_to_2500_nm": 23}, "ground_state": {"method": "r²SCAN", "program": "dft", "energy_above_hull_meV_per_atom": 0, "magnetic_order": "none"}, "notes_on_the_results": {"notes": ["The free electrons' plasma energy is 4.08 eV (4.6 along a, 4.3 along b and 3.2 along c). The plasmon is given for light polarised along a, where the crystal conducts best. That polarisation's ε₁ first rises through zero at 1.57 eV, but with an ε₂ of 16 that is too damped to count as a plasmon. The lowest zero that is sharp, or has little loss, is the plasmon at 13.27 eV.", "For light polarised along a, the ε₂ of the transitions between bands is already over 1 at 0.3 eV, the lowest energy that is looked at, so no onset is given. A clear window, in which it stays under 1 just above the plasmon, is looked for only where the plasmon lies under 5 eV.", "At 633 nm, depending on the polarisation, it reflects 49% along a, 42% along b and 48% along c, a contrast of 8 points by the unrounded values.", "The absorption of a small sphere of it in water has no strong, clear peak between 0.5 and 5 eV, but rises to 63 μm² per μm³ by 5 eV. The sphere's plasmon needs ε₁ near −3.5 and a small ε₂.", "From 3.15 eV to 3.72 eV, ε₁ is negative for one polarisation and positive for another, and that is the widest of several such stretches. But to count as hyperbolic it has to be larger in size than ε₂ in both, and no such range is 0.05 eV wide. Within that stretch it comes nearest at 3.61 eV, where ε is 0.35 + 16i along a, 2.2 + 13i along b and −2.0 + 11i along c."]}, "run_times": {"this_property": ["r²SCAN single point with independent-particle optics (8 atoms, 320 k-points, 160-point k-mesh for the optics, 139 bands, k·p interpolation between the k-points): 1.9 min on 4 vCPUs (AMD EPYC)."]}}